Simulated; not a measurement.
{"material": "amorphous SiO₂/largely crystalline HfO₂ with an oxide layer of 75% Sn and 25% Ag", "family": "dipole layers between amorphous silica and largely crystalline hafnia", "design": {"dopant": "Sn", "codopant": "Ag", "share": 25}, "added_cations_1e14_per_cm2": {"Ag": 1.81, "Sn": 5.44}, "method": "Learned potentials made this structure. NEP89 quenched the two films, and PET-MAD relaxed them, and then, with every mass set to 25 u, melted the middle of the stack at 5000 K, held it at 3200 K for 4.5 ps, cooled it to 1400 K in 9 ps and then to 100 K, and relaxed it. r²SCAN at 500 eV (PAW, Γ point, dipole correction) then relaxed it for up to 12 steps, towards 0.12 eV/Å. Atoms tagged 0 stayed where the potentials put them, and those tagged 2 moved as one body. The undoped stacks' and crystalline oxides' values were calculated beforehand in the DFT code, with the same PAW files. A threshold shift is the vacuum step of a blank, which is the same stack with a layer of HfO₂, less this stack's.", "check_against_measurements": "This method missed its check: for six elements, differences between mean shifts were 0.32 V off, where 0.25 was allowed and predicting no change gives 0.44. That supports a large change's direction, and not its size. The other quantities are unchecked. No measured shift was compared for Ag. No measured shift was compared for Sn.", "limits": "There is no silicon channel, gate metal or fixed charge, and the layer was put at the interface by hand. The potentials have no explicit long-range electrostatics. PET-MAD's energies favour large dipoles more than r²SCAN's do, so it probably exaggerates differences between layers. The slab's free faces can set its gap. The melt's height is fixed by an assumed volume for each oxide, which the added thickness mostly repeats.", "note": "This is one small glass. Its step scatters from glass to glass by 0.6 to 1.2 V, depending on the layer, so only the mean of many is a prediction. A state's shares are as the DFT code divides it among the atoms, and another division would give other shares.", "zero_of_the_shifts": "The blank only adds HfO₂ to HfO₂, which should shift nothing, yet its vacuum step lies 0.26 ± 0.05 V from that of the stack with no layer, for an unknown cause. So the zero of these shifts is unsure by about that much, and those from the blank were mostly more negative than the measured ones. This layer's mean shift is negative from the blank and positive from the stack with no layer, so the calculation doesn't show which way it moves a threshold.", "threshold_shift_of_all_cells_V": {"mean": -0.268, "standard_error": 0.071, "cells": 116, "mean_from_the_stack_with_no_layer": 0.018}, "r2SCAN": {"vacuum_step_hafnia_less_silica_eV": -1.586, "slab_gap_eV": 1.169, "highest_filled_state_shares": {"O": 0.58, "Si": 0.03, "Hf": 0.0, "Sn": 0.0, "Ag": 0.38}, "lowest_empty_state_shares": {"O": 0.53, "Si": 0.01, "Hf": 0.04, "Sn": 0.35, "Ag": 0.07}, "threshold_shift_V": -0.239, "largest_force_left_eV_per_angstrom": 0.102, "dopants": {"Ag": {"effective_coordination_number": 2.65, "oxygen_bond_angstrom": 2.28, "share_of_its_oxygens_on_Si": 0.86, "share_of_its_oxygens_on_Hf": 0.14}, "Sn": {"effective_coordination_number": 4.66, "oxygen_bond_angstrom": 2.011, "share_of_its_oxygens_on_Si": 0.42, "share_of_its_oxygens_on_Hf": 0.54}}, "Si_O_Si_bridges": 41, "oxygens_on_one_Si": 14, "O_O_bonds": 0}, "structure_from_the_learned_potentials": {"cell_angstrom": [10.5, 10.5, 29.0], "elements": "O Si O O O O O O Si Si O O O Si O O O Si O O Si O O O Si Si O Si Si Si Si O O O O O O Si Si O Si O Si O O O O O Si Si O O O Si O O O Si O O Si O Si O O Si Si O O O O O Hf O O O Hf O O O O O O O O O Hf O Hf O O O O O O O Hf O O O O O Hf O Hf O O O Hf O Hf Hf Hf O O O Hf O Hf Hf O O O Hf Hf O Hf O Hf O O Hf O O O Hf O Hf Hf Hf O Hf O O Sn Sn O O Ag Sn O O Ag O Sn O Sn O O O Sn O O O O", "tags": "110000110001111101010001101100011000100010010101110001001001010101101000212111222211222212122122111221111212222212121111211221222122111112122111111111111111111111111", "positions_angstrom": [[9.147, 3.747, 11.969], [0.755, 1.204, 9.261], [7.84, 9.416, 5.653], [8.157, 5.403, 7.442], [1.144, 0.239, 5.9], [3.814, 4.537, 5.64], [6.804, 9.328, 10.666], [6.561, 1.07, 9.777], [5.002, 1.686, 6.175], [2.759, 5.348, 6.603], [5.724, 2.92, 5.429], [3.837, 1.298, 11.766], [4.344, 10.104, 9.722], [3.265, 0.088, 10.89], [7.065, 5.094, 11.453], [1.221, 9.511, 19.614], [7.448, 3.324, 8.951], [8.668, 5.13, 11.292], [1.737, 1.59, 8.022], [3.132, 9.261, 11.821], [8.158, 5.497, 5.815], [0.932, 2.723, 5.702], [3.029, 6.828, 6.021], [9.158, 5.081, 9.757], [0.094, 7.3, 11.037], [9.995, 9.21, 8.705], [9.905, 8.59, 10.201], [10.023, 2.45, 11.572], [6.322, 9.556, 6.219], [4.019, 7.942, 6.637], [8.679, 4.283, 8.492], [5.101, 5.855, 10.044], [9.36, 6.489, 11.802], [1.177, 5.092, 6.502], [6.14, 9.698, 7.837], [0.122, 8.522, 5.657], [3.479, 7.141, 13.3], [4.744, 5.787, 8.499], [5.435, 4.437, 5.884], [9.903, 0.354, 8.755], [5.535, 4.682, 11.12], [5.652, 0.36, 5.559], [0.051, 3.935, 6.28], [5.754, 5.676, 15.247], [9.838, 3.474, 7.674], [5.275, 3.335, 10.187], [8.956, 8.503, 7.693], [1.797, 0.385, 10.239], [2.412, 8.257, 12.868], [6.114, 2.463, 9.102], [4.578, 7.365, 8.073], [5.369, 8.294, 5.805], [9.338, 4.465, 5.326], [9.235, 9.458, 14.994], [8.583, 6.984, 5.414], [2.973, 9.179, 6.546], [0.125, 2.458, 10.054], [1.333, 9.26, 6.503], [5.412, 1.902, 7.72], [0.839, 2.571, 12.476], [9.041, 8.372, 6.071], [6.465, 1.24, 13.052], [1.845, 1.586, 6.402], [8.499, 9.409, 13.542], [5.596, 4.886, 7.446], [1.453, 3.244, 13.801], [5.969, 10.083, 9.455], [3.397, 1.702, 5.992], [0.96, 7.856, 12.313], [3.217, 5.222, 8.185], [0.969, 8.95, 8.06], [6.674, 5.241, 5.185], [6.4, 7.671, 23.388], [10.127, 8.106, 15.284], [10.357, 5.932, 23.762], [6.563, 3.828, 17.8], [2.239, 0.382, 15.273], [6.823, 0.83, 18.228], [2.298, 9.428, 23.809], [5.103, 9.42, 23.758], [2.617, 4.173, 21.985], [10.398, 4.184, 21.799], [1.49, 4.218, 18.078], [3.768, 0.628, 18.258], [2.299, 5.923, 23.803], [7.873, 0.674, 21.998], [6.399, 0.672, 23.385], [7.545, 9.425, 23.815], [2.706, 5.85, 18.368], [10.404, 0.675, 21.802], [9.528, 3.478, 17.909], [10.349, 2.436, 23.753], [2.623, 0.673, 21.994], [1.268, 2.272, 19.704], [5.154, 7.665, 21.8], [7.876, 7.678, 22.004], [8.128, 9.555, 18.194], [2.0, 9.058, 14.248], [2.561, 2.096, 14.173], [5.146, 4.17, 21.792], [2.293, 2.428, 23.804], [9.176, 9.553, 20.132], [5.307, 0.729, 19.65], [9.198, 1.084, 11.742], [2.703, 2.54, 18.331], [10.406, 7.689, 21.809], [9.437, 0.758, 18.018], [7.87, 4.179, 21.992], [3.737, 5.922, 22.275], [7.54, 2.425, 23.804], [8.988, 5.928, 22.288], [1.149, 4.177, 23.382], [5.402, 7.515, 19.756], [5.152, 0.667, 21.797], [9.136, 7.863, 18.173], [5.102, 5.916, 23.754], [10.428, 7.538, 19.592], [1.568, 1.652, 16.828], [2.871, 9.26, 18.544], [5.376, 4.24, 19.619], [5.098, 2.423, 23.751], [4.097, 9.452, 20.206], [2.788, 6.23, 15.988], [1.155, 7.678, 23.392], [1.15, 0.677, 23.387], [1.369, 7.456, 17.935], [3.739, 9.424, 22.281], [7.545, 5.921, 23.813], [8.983, 2.428, 22.279], [3.936, 5.837, 20.13], [10.355, 9.436, 23.773], [3.734, 2.424, 22.274], [4.879, 3.224, 14.836], [3.987, 4.17, 18.086], [6.461, 9.12, 19.234], [9.979, 2.161, 16.27], [4.144, 0.282, 14.929], [6.395, 4.172, 23.38], [0.076, 4.223, 19.621], [8.992, 9.428, 22.293], [2.624, 7.676, 21.997], [0.028, 0.66, 19.763], [9.234, 2.404, 20.189], [6.475, 2.534, 20.044], [6.476, 3.852, 15.819], [1.467, 7.74, 15.866], [2.224, 9.459, 16.68], [1.033, 6.493, 10.069], [2.758, 7.68, 9.685], [7.896, 2.48, 18.591], [4.022, 7.604, 18.26], [4.716, 4.59, 12.48], [6.821, 7.559, 15.68], [1.299, 5.931, 19.857], [3.928, 5.42, 14.193], [0.293, 3.277, 14.928], [7.635, 10.491, 12.119], [3.982, 2.409, 20.071], [10.181, 0.318, 15.242], [8.039, 2.643, 15.812], [4.61, 1.643, 13.568], [6.461, 5.915, 19.568], [2.185, 4.649, 13.688], [8.017, 9.386, 16.131], [9.338, 5.834, 20.121]]}, "structure_after_r2SCAN": {"cell_angstrom": [10.5, 10.5, 29.0], "elements": "O Si O O O O O O Si Si O O O Si O O O Si O O Si O O O Si Si O Si Si Si Si O O O O O O Si Si O Si O Si O O O O O Si Si O O O Si O O O Si O O Si O Si O O Si Si O O O O O Hf O O O Hf O O O O O O O O O Hf O Hf O O O O O O O Hf O O O O O Hf O Hf O O O Hf O Hf Hf Hf O O O Hf O Hf Hf O O O Hf Hf O Hf O Hf O O Hf O O O Hf O Hf Hf Hf O Hf O O Sn Sn O O Ag Sn O O Ag O Sn O Sn O O O Sn O O O O", "tags": "110000110001111101010001101100011000100010010101110001001001010101101000212111222211222212122122111221111212222212121111211221222122111112122111111111111111111111111", "positions_angstrom": [[9.204, 3.726, 11.998], [0.75, 1.192, 9.252], [7.84, 9.416, 5.653], [8.157, 5.403, 7.442], [1.144, 0.239, 5.9], [3.814, 4.537, 5.64], [6.713, 9.224, 10.589], [6.532, 1.025, 9.781], [5.002, 1.686, 6.175], [2.759, 5.348, 6.603], [5.724, 2.92, 5.429], [3.744, 1.197, 11.754], [4.287, 10.078, 9.668], [3.208, -0.011, 10.849], [7.044, 4.974, 11.497], [0.955, 9.103, 19.439], [7.448, 3.324, 8.951], [8.64, 5.076, 11.311], [1.737, 1.59, 8.022], [3.115, 9.151, 11.776], [8.158, 5.497, 5.815], [0.932, 2.723, 5.702], [3.029, 6.828, 6.021], [9.124, 5.039, 9.783], [0.0, 7.241, 10.925], [9.995, 9.21, 8.705], [9.846, 8.607, 10.204], [9.95, 2.362, 11.541], [6.322, 9.556, 6.219], [4.019, 7.942, 6.637], [8.679, 4.283, 8.492], [5.129, 5.819, 10.036], [9.291, 6.471, 11.773], [1.177, 5.092, 6.502], [6.14, 9.698, 7.837], [0.122, 8.522, 5.657], [3.456, 6.947, 13.171], [4.744, 5.787, 8.499], [5.435, 4.437, 5.884], [9.903, 0.354, 8.755], [5.517, 4.615, 11.092], [5.652, 0.36, 5.559], [0.051, 3.935, 6.28], [5.629, 5.426, 15.162], [9.838, 3.474, 7.674], [5.256, 3.284, 10.157], [8.956, 8.503, 7.693], [1.744, 0.308, 10.215], [2.4, 8.073, 12.748], [6.129, 2.433, 9.093], [4.578, 7.365, 8.073], [5.369, 8.294, 5.805], [9.338, 4.465, 5.326], [9.108, 9.19, 14.802], [8.583, 6.984, 5.414], [2.973, 9.179, 6.546], [0.118, 2.439, 10.055], [1.333, 9.26, 6.503], [5.412, 1.902, 7.72], [0.724, 2.248, 12.502], [9.041, 8.372, 6.071], [6.346, 0.941, 13.082], [1.845, 1.586, 6.402], [8.428, 9.186, 13.332], [5.596, 4.886, 7.446], [1.354, 2.998, 13.776], [5.909, 10.051, 9.423], [3.397, 1.702, 5.992], [0.972, 7.681, 12.158], [3.217, 5.222, 8.185], [0.969, 8.95, 8.06], [6.674, 5.241, 5.185], [6.134, 7.258, 23.195], [9.961, 7.81, 15.058], [10.09, 5.52, 23.568], [6.352, 3.442, 17.637], [2.046, 0.087, 15.172], [6.563, 0.434, 18.023], [2.032, 9.016, 23.616], [4.837, 9.008, 23.565], [2.35, 3.761, 21.792], [10.131, 3.772, 21.605], [1.249, 3.824, 17.925], [3.513, 0.229, 18.09], [2.032, 5.51, 23.609], [7.606, 0.262, 21.804], [6.132, 0.259, 23.192], [7.278, 9.012, 23.621], [2.457, 5.459, 18.176], [10.137, 0.263, 21.608], [9.276, 3.113, 17.763], [10.082, 2.023, 23.559], [2.356, 0.261, 21.8], [1.01, 1.874, 19.55], [4.887, 7.253, 21.606], [7.609, 7.266, 21.81], [7.881, 9.171, 17.996], [1.906, 8.771, 14.154], [2.441, 1.858, 14.206], [4.88, 3.758, 21.599], [2.026, 2.015, 23.61], [8.904, 9.16, 19.915], [5.06, 0.316, 19.455], [9.009, 1.066, 11.623], [2.462, 2.159, 18.196], [10.139, 7.277, 21.616], [9.186, 0.394, 17.833], [7.603, 3.767, 21.798], [3.47, 5.51, 22.082], [7.273, 2.012, 23.61], [8.721, 5.516, 22.094], [0.882, 3.764, 23.188], [5.142, 7.119, 19.564], [4.886, 0.254, 21.604], [8.858, 7.46, 17.953], [4.835, 5.504, 23.56], [10.148, 7.142, 19.379], [1.325, 1.29, 16.722], [2.614, 8.867, 18.384], [5.133, 3.841, 19.437], [4.831, 2.011, 23.557], [3.846, 9.046, 20.022], [2.608, 5.936, 15.813], [0.888, 7.266, 23.198], [0.883, 0.265, 23.193], [1.098, 7.047, 17.718], [3.472, 9.011, 22.087], [7.278, 5.509, 23.619], [8.716, 2.016, 22.085], [3.676, 5.437, 19.934], [10.088, 9.024, 23.579], [3.467, 2.012, 22.08], [4.742, 2.99, 14.706], [3.751, 3.778, 17.897], [6.198, 8.724, 19.027], [9.788, 1.879, 16.11], [3.975, -0.021, 14.899], [6.128, 3.76, 23.187], [-0.175, 3.84, 19.449], [8.725, 9.016, 22.099], [2.357, 7.264, 21.803], [-0.221, 0.265, 19.575], [8.966, 1.993, 20.006], [6.218, 2.12, 19.849], [6.333, 3.594, 15.669], [1.268, 7.424, 15.686], [1.906, 9.142, 16.563], [0.844, 6.457, 9.855], [2.635, 7.555, 9.568], [7.654, 2.064, 18.408], [3.754, 7.22, 18.08], [4.655, 4.499, 12.41], [6.723, 7.287, 15.461], [1.04, 5.564, 19.663], [3.798, 5.209, 14.08], [0.192, 3.081, 14.904], [7.55, 10.354, 12.017], [3.731, 2.01, 19.896], [10.051, 0.04, 15.071], [7.878, 2.382, 15.588], [4.49, 1.344, 13.573], [6.2, 5.521, 19.392], [2.081, 4.396, 13.548], [7.879, 9.108, 15.919], [9.076, 5.434, 19.926]]}, "run_times": ["melt and quench of 2 cells with the learned potential PET-MAD, 64 runs (165 atoms): 2,189 to 5,012 s each on 4 vCPUs (AMD EPYC, Intel Xeon).", "r²SCAN relaxation, 127 runs (165 atoms): 136 to 1,533 s each on 16 vCPUs (AMD EPYC, Intel Xeon).", "HSE06 single point, 4 runs (165 atoms): 758 to 1,166 s each on 16 vCPUs (Intel Xeon)."]}